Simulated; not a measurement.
{"formula": "Ba2CaBiO5", "space_group": "Cmc2_1", "property": "relaxed structure and formation energy", "method": {"name": "r²SCAN", "program": "dft", "known_error": "On oxides and halides in our tests, it missed measured formation enthalpies by 0.07 eV per atom and volumes by 1% on average. Its competing phases and elements may have used any of our builds. Put on one zero, their energies agreed within 0.13 meV per atom in nine of ten, but about one magnetic run in fifty ended in another state."}, "notes": ["A learned potential took the relaxation's first steps, and DFT finished it. No distortion of lower symmetry was looked for, except any that an order of spins or orbitals brings, so the crystal may be unstable against one.", "The values with spin–orbit coupling rest on a further run, with no atom moved. All the others leave it out. In our tests on four compounds of Pb, formation energies lay 0.12 eV per atom below measured enthalpies on average without the coupling, and 0.03 below with it.", "The hull is built from a list of measured and predicted phases of these elements, in the same method. Most of those were relaxed by a learned potential and then loosely by DFT, which in a few left the potential's cell as it was.", "Without spin–orbit coupling, which lowers free atoms of Tl, Pb, Bi and Po, the cohesive energy is too high.", "The states at the Fermi level are averaged over about 0.1 eV.", "A label such as Ba1 counts that element's sites, in the structure's order.", "The formation energy is relative to bcc Ba, fcc Ca, rhombohedral Bi and O₂ molecules.", "Our list of phases has no other structure of this formula, so none was compared."], "caution": "Some of these results are doubtful; see the notes after them.", "values": {"formation_energy_eV_per_atom": -2.343, "energy_above_hull_meV_per_atom": 113, "cohesive_energy_eV_per_atom": 4.86, "band_gap_eV": 0.0, "states_at_fermi_level_per_eV_per_atom": 0.1, "unenhanced_sommerfeld_coefficient_mJ_per_K2_per_mol_of_atoms": 0.24, "density_g_per_cm3": 6.38, "volume_Å3_per_atom": 17.46, "magnetic_order": "none", "formation_energy_with_spin_orbit_eV_per_atom": -2.295, "band_gap_with_spin_orbit_eV": 0.0, "states_at_fermi_level_with_spin_orbit_per_eV_per_atom": 0.1, "dimensions_of_bonding": 3, "is_polar": true, "nearest_neighbours_Å": {"Bi–O": 2.08, "Ca–O": 2.32, "Ba–O": 2.5}, "neighbours": {"Ba1 and Ba2": "8 O at 2.50 to 3.10 Å", "Ca": "6 O (1 at 2.32, 3 at 2.45 and 2 at 2.49 Å) [CaO₆ octahedron, angles 77 to 103°]", "Bi": "5 O at 2.08 to 2.28 Å [BiO₅ trigonal bipyramid]", "O1": "2 Bi at 2.15 Å (124° apart), 1 Ca at 2.45 Å and 2 Ba at 2.93 and 3.07 Å", "O2": "2 Ca at 2.45 Å and 3 Ba (1 at 2.50 and 2 at 2.69 Å)", "O3": "1 Bi at 2.28 Å, 2 Ca at 2.49 Å and 3 Ba (1 at 2.78 and 2 at 3.07 Å)", "O4": "1 Bi at 2.24 Å, 1 Ca at 2.32 Å and 4 Ba (2 at 2.87 and 2 at 3.10 Å)", "O5": "1 Bi at 2.08 Å and 4 Ba (2 at 2.78 and 2 at 2.79 Å)"}, "shortest_distances_of_other_pairs_Å": {"Ba–Ca": 3.3, "Ca–Bi": 3.41, "Ba–Bi": 3.79, "Ba–Ba": 3.8, "Ca–Ca": 3.8, "Bi–Bi": 3.8}, "lowest_mixture_of_other_formulas": [{"formula": "Ba3CaBi2O9", "space_group": "Immm", "share_of_atoms": 0.417, "formation_energy_eV_per_atom": -2.241, "structure_is_from": "the Materials Project"}, {"formula": "Ba3Bi2O6", "space_group": "P-1", "share_of_atoms": 0.306, "formation_energy_eV_per_atom": -2.222, "structure_is_by_analogy": true}, {"formula": "CaO", "space_group": "Fm-3m", "share_of_atoms": 0.167, "formation_energy_eV_per_atom": -3.219, "structure_is_from": "the Materials Project"}, {"formula": "BaO", "space_group": "Fm-3m", "share_of_atoms": 0.111, "formation_energy_eV_per_atom": -2.759, "structure_is_from": "the Materials Project"}], "energy_above_that_mixture_meV_per_atom": 113}, "structure": {"cell": {"a": 3.8, "b": 14.558, "c": 11.362}, "sites": [["Ba", "4a", 0, 0.1104, 0], ["Ba", "4a", 0, 0.1479, 0.4017], ["Ca", "4a", 0, 0.222, 0.6765], ["Bi", "4a", 0, 0.4682, 0.2284], ["O", "4a", 0, 0.0558, 0.6451], ["O", "4a", 0, 0.279, 0.0405], ["O", "4a", 0, 0.3234, 0.3054], ["O", "4a", 0, 0.3808, 0.689], ["O", "4a", 0, 0.4916, 0.9042]], "relaxed_in": "r²SCAN", "before_relaxation": {"source": "a calculated one from the Alexandria database", "space_group": "Cmc2_1", "cell": {"a": 3.831, "b": 14.701, "c": 11.627}, "sites": [["Ba", "4a", 0, 0.1088, 0], ["Ba", "4a", 0, 0.1493, 0.4005], ["Ca", "4a", 0, 0.2222, 0.6738], ["Bi", "4a", 0, 0.468, 0.2283], ["O", "4a", 0, 0.0566, 0.6424], ["O", "4a", 0, 0.2786, 0.0388], ["O", "4a", 0, 0.3227, 0.3023], ["O", "4a", 0, 0.3809, 0.686], ["O", "4a", 0, 0.4909, 0.9032]]}}, "notes_on_the_results": {"notes": ["Through its 8 O, Ba1 shares faces with 3 Ba, edges with 3 Ba, 3 Ca and 4 Bi, and corners with 4 Ba and 3 Ca. Through its 8 O, Ba2 shares faces with 3 Ba and 1 Ca, edges with 3 Ba, 2 Ca and 2 Bi, and corners with 4 Ba, 2 Ca and 3 Bi. Through its 6 O, Ca shares a face with 1 Ba, edges with 5 Ba, 2 Ca and 2 Bi, and corners with 5 Ba and 1 Bi. Through its 5 O, Bi shares edges with 6 Ba and 2 Ca, and corners with 3 Ba, 1 Ca and 2 Bi (Bi–O–Bi 124°).", "No moments survive from a start with parallel spins.", "Its electrons could fill whole bands, but these overlap the next by at least 1.52 eV.", "By the formula's charges, its Bi has a partly filled s shell, so in the real crystal those ions may split into two valences and open a gap. In our tests BaBiO₃, SrBiO₃ and BiO₂ were metals with one Bi site, but had gaps in lower forms with two."]}, "run_times": {"relaxation_and_ground_state": ["The learned potential PET-MAD, first guess at the structure, which DFT may not use (18 atoms): 11 s on 4 vCPUs (AMD EPYC).", "r²SCAN single point, 3 runs (18 atoms): from 24 s (80 k-points, light settings) to 59 s (40 k-points, spin-polarised) on 4 vCPUs (Intel Xeon), summing to 2.1 min.", "r²SCAN single point (18 atoms, 324 k-points): 12 s on 16 vCPUs (AMD EPYC).", "r²SCAN relaxation (18 atoms, 144 k-points, 6 steps): 32 s on 16 vCPUs (Intel Xeon).", "r²SCAN single point with band energies (18 atoms, 180 k-points, bands at 150 k-points): 33 s on 16 vCPUs (Intel Xeon).", "r²SCAN single point with density of states (18 atoms, 80 k-points, 640-point k-mesh for the density of states): 32 s on 16 vCPUs (Intel Xeon).", "r²SCAN+SOC single point with density of states (18 atoms, 80 k-points, 640-point k-mesh for the density of states): 72 s on 16 vCPUs (Intel Xeon).", "Together these used 58 vCPU-minutes."]}}